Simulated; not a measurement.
{"formula": "Ag", "space_group": "Fm-3m", "property": "the elastic constants, and the bulk, shear and Young's moduli", "method": {"name": "small strains, starting from the crystal as relaxed in revTPSS", "program": "VASP 6.6.1", "run_in": "revTPSS", "as_run": ["VASP strained the relaxed crystal, in revTPSS."], "in_general": "The cell is strained slightly along each independent direction, its atoms are relaxed, and the elastic constants are read from the stresses, in the ground state's own method and magnetic order. The moduli are Hill's means for a dense polycrystal at 0 K. They say how a perfect crystal gives at first, and nothing of when it yields or breaks. Our DFT code, VASP or ABINIT gives the forces and stresses, and our own scripts fit the constants to them. Outside our DFT code they also relax the atoms, and they correct VASP's stress for its cutoff."}, "notes": ["VASP strained the relaxed crystal, in revTPSS."], "values": {"bulk_modulus_in_GPa": 124, "shear_modulus_in_GPa": 39, "Young's_modulus_in_GPa": 107}, "structure": {"cell": {"a": 4.051}, "sites": [["Ag", "4a", 0, 0, 0]], "relaxed_in": "revTPSS", "starting_structure": "a measured one from the Crystallography Open Database"}, "notes_on_the_results": {"notes": ["Elastic constants in GPa (atoms relaxed under strains of about 2%): C₁₁ = 151, C₁₂ = 110, C₄₄ = 60.8.", "A polycrystal, by Hill's mean: bulk modulus 124 GPa, shear modulus 39.3 GPa, Young's modulus 107 GPa, Poisson's ratio 0.36."]}, "run_times": {"this_calculation": ["The learned potential PET-OMat, finite-difference Hessian to precondition DFT's relaxation, 2 runs (1 atom): 1 s each on 4 vCPUs (AMD EPYC).", "VASP, revTPSS relaxation in a fixed cell for the elastic constants, 2 runs (1 atom, 28×28×28 k-mesh, 1 step): 2.6 to 2.9 min each on 16 vCPUs (AMD EPYC).", "Together these used 87 vCPU-minutes."]}}